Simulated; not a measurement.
{"subject": "Diffusion of F along the coincidence interface of Mo(110) with two sheets of graphene", "series": ["Solutes and the host's own atoms diffusing along the coincidence interface of Mo(110) with two sheets of graphene, in which the moving element changes", "Diffusion of F along interfaces of Mo (bcc), in which the liner or cap changes"], "method": "Plane-wave PAW r²SCAN+rVV10, at a cutoff of 570 eV, with no spin–orbit coupling, zero-point energy, tunnelling or entropy. The periodic cell has 184 sites and one defect, 10.4 Å from its images. Its size is fixed, as are the atoms at its second interface, 13.3 Å away through the Mo and 5.9 Å on the other side. The sheets were kept from sliding as a whole. The perfect crystal's cell has 128 sites, and meshes that are about as dense. A learned potential proposed the defect's forms and the hops between them, some of several atoms at once, from 4.5 Å into the Mo, where heights are negative, to 1.0 Å beyond the interface. The guest wasn't tried on the sites of the C or inside that, where it may lie lower. An optimiser of ours then relaxed on r²SCAN+rVV10's forces the forms that might be lowest, and the forms and saddles of the lowest routes, aiming at 0.03 eV/Å, on 4 k-points and with a Gaussian smearing of 0.25 eV. Those runs had no spin. It passed by those of the host's hops that the potential, corrected by the case's DFT results, put about 0.3 eV or more under their route's top. For some lesser hop it found only a path that stays under the route's top, and no saddle. Hops in which atoms pass from site to site in a ring round the cell were left out. Each relaxed hop was traced from end to end, in steps that move no atom by more than about 1 Å, so a short one may have no points but its ends and its top. No frequencies were calculated. Each energy is a single point on 28 k-points, with a search for lower electronic states, extrapolated from a smearing of 0.15 eV. There the program solves a few k-points and interpolates to the rest, and the search's trials take a coarser mesh. The other methods are such single points on r²SCAN+rVV10's deciding structures, on 28 k-points, scaled to their own volume of Mo: rev-vdW-DF2 (510 eV, lengths × 1.0015) and RPBE+D4 (510 eV, lengths × 0.9959). Lengths, charges and moments are r²SCAN+rVV10's. A route is a chain of hops that carries F on without end, at least partly along the named direction, and its migration barrier is its highest point over that defect's lowest form. A guest and its vacancy or extra atom travel together, within about half the cell's width, so routes on which they part are left out. Each activation energy counts from the lowest state in its own cell, so where the interface binds the mover it can have a higher one than the crystal and still carry more. An activation energy adds the cost of forming that defect from the lowest state of F in the same cell, with the host's atoms taken from or given to the perfect crystal.", "known_errors": "In random cases without a gap, a second search, twice as hard and on another potential, changed the easiest direction's value by 0.03 eV on average (2% of the mean value), and by over 0.1 eV in 4 of 32, and the other direction's by 0.02 eV on average (1% of the mean value), and by over 0.1 eV in 3 of 32. In tests, mostly of metals' grain boundaries, a new search in a cell of about twice the area changed the easiest direction's value by 0.15 eV on average (8% of the mean value), and by over 0.1 eV in 7 of 12, and the other direction's by 0.13 eV on average (6% of the mean value), and by over 0.1 eV in 3 of 11. One ordered boundary or interface at 0 K isn't a real one, which is more disordered and has many routes.", "lab_check": "This sort missed its lab check, of activation energies along wires' interfaces. Differences between liners or caps were off by 0.39 eV, or 128% of their measured size. Real liners and caps are often amorphous, and ours are crystals.", "clean_interface": {"method": "r²SCAN+rVV10", "surface_cells_of_wire_and_partner": [16, 22], "angle_between_their_shortest_lattice_vectors_deg": 6.2, "wire_strain_percent": 0, "partner_principal_strains_percent": [-0.1, -2.6], "wire_thickness_A": 13.3, "partner_thickness_A": 5.9, "wire_atoms_in_a_full_layer": 16, "wire_atoms_added_at_the_interface": 0, "wires_outer_layers": [{"atoms": 16, "spacing_from_the_partners_first_layer_A": 2.43}], "pairs_across_the_interface": {"Mo-C": {"shortest_A": 2.25, "within_2.76_A": {"pairs_per_nm2": 33.1, "mean_A": 2.51}}}, "work_of_separation_J_m2": 0.99, "work_of_parting_one_layer_within_the_wire_J_m2": 6.68, "found_by": "learned potentials' searches over translations and the number of the wire's atoms, with the lowest forms relaxed in r²SCAN+rVV10. The orientation and termination were chosen, and the interface was kept sharp."}, "doubts": ["Some of these results are doubtful; see the notes after them."], "in_the_perfect_crystal": [{"defect": "F on a site", "searched": {"PET-MAD": {"starts": 5, "forms": 1}, "r²SCAN+rVV10": {"forms": 1}}, "forms": [{"form": "A", "F": {"neighbours_A": {"Mo": [2.17, 2.31, 2.32, 2.32, 2.33]}, "next_atom_beyond_those_A": 3.33, "Voronoi_volume_A3": 14.6, "from_the_nearest_Mo_site_A": 1.06, "Bader_charge_e": -0.79}, "over_the_lowest_form_eV": {"r²SCAN+rVV10": 0.0}}], "lowest_form_over_the_lowest_state_of_F_here_eV": {"r²SCAN+rVV10": 0.0, "rev-vdW-DF2": 0.0, "RPBE+D4": 0.0}}, {"defect": "F in place of Mo, with one Mo vacancy", "not_calculated": "The learned potential put this defect's forms, and any routes that it found, over 1 eV above another's."}, {"defect": "F as an interstitial", "searched": {"PET-MAD": {"starts": 18, "forms": 1, "paths": 13}, "r²SCAN+rVV10": {"forms": 1, "paths": 3}}, "forms": [{"form": "A", "F": {"neighbours_A": {"Mo": [2.03, 2.03, 2.03, 2.03]}, "next_atom_beyond_those_A": 2.89, "Voronoi_volume_A3": 10.9, "Bader_charge_e": -0.82}, "over_the_lowest_form_eV": {"r²SCAN+rVV10": 0.0}}], "lowest_form_over_the_lowest_state_of_F_here_eV": {"r²SCAN+rVV10": 0.29, "rev-vdW-DF2": 0.43, "RPBE+D4": 0.35}, "main_hops": [{"hop": 1, "between_forms": ["A", "A"], "atoms_that_move_A": [["F", 1.56]], "F_at_the_top": {"neighbours_A": {"Mo": [1.98, 1.98, 2.06, 2.35, 2.35]}, "next_atom_beyond_those_A": 2.77, "Voronoi_volume_A3": 10.9, "Bader_charge_e": -0.83}, "top_over_its_two_ends_eV": {"r²SCAN+rVV10": [0.22, 0.22]}, "top_over_the_lowest_form_eV": {"r²SCAN+rVV10": 0.22}}], "lowest_route_in_any_direction": {"hops_in_a_repeat": 2, "repeat_A": 3.14, "highest_hop": 1, "migration_barrier_eV": {"r²SCAN+rVV10": 0.22, "rev-vdW-DF2": 0.23, "RPBE+D4": 0.22}}}], "at_the_interface": [{"defect": "F on a site", "searched": {"PET-MAD": {"starts": 48, "forms": 33}, "r²SCAN+rVV10": {"forms": 5}}, "forms": [{"form": "A", "F": {"height_A": -0.5, "neighbours_A": {"Mo": [2.07, 2.08]}, "next_atom_beyond_those_A": 2.39, "Voronoi_volume_A3": 15.9, "from_the_nearest_Mo_site_A": 1.25, "Bader_charge_e": -0.74}, "over_the_lowest_form_eV": {"r²SCAN+rVV10": 0.0}}, {"form": "B", "F": {"height_A": -0.5, "neighbours_A": {"Mo": [2.04, 2.13]}, "next_atom_beyond_those_A": 2.46, "Voronoi_volume_A3": 16.0, "from_the_nearest_Mo_site_A": 1.29, "Bader_charge_e": -0.74}, "over_the_lowest_form_eV": {"r²SCAN+rVV10": 0.03}}, {"form": "C", "F": {"height_A": -0.54, "neighbours_A": {"Mo": [2.13, 2.15]}, "next_atom_beyond_those_A": 2.5, "Voronoi_volume_A3": 15.5, "from_the_nearest_Mo_site_A": 1.5, "Bader_charge_e": -0.76}, "over_the_lowest_form_eV": {"r²SCAN+rVV10": 0.05}}], "lowest_form_over_the_lowest_state_of_F_here_eV": {"r²SCAN+rVV10": 0.27, "rev-vdW-DF2": 0.2, "RPBE+D4": 0.51}}, {"defect": "F in place of Mo, with one Mo vacancy", "searched": {"PET-MAD": {"starts": 352, "forms": 294, "paths": 363}, "r²SCAN+rVV10": {"forms": 28, "paths": 19, "further_tops_looked_at": 18}}, "forms": [{"form": "A", "F": {"height_A": -0.75, "neighbours_A": {"Mo": [2.11, 2.13]}, "next_atom_beyond_those_A": 2.56, "Voronoi_volume_A3": 17.9, "from_the_nearest_Mo_site_A": 1.34, "Bader_charge_e": -0.75}, "emptiest_Mo_site_before_it_was_emptied": {"height_A": -1.18, "neighbours_A": {"C": [2.51, 2.57, 2.91, 3.07], "Mo": [2.7, 2.7, 2.7, 2.71, 2.72, 2.75, 3.09, 3.13, 3.15, 3.18]}, "next_atom_beyond_those_A": 3.19, "Voronoi_volume_A3": 15.4}, "nearest_atom_to_that_site_now_A": 2.54, "F_to_that_A": 2.54, "over_the_lowest_form_eV": {"r²SCAN+rVV10": 0.0}}, {"form": "B", "F": {"height_A": -0.98, "neighbours_A": {"Mo": [2.12, 2.25, 2.37]}, "next_atom_beyond_those_A": 2.64, "Voronoi_volume_A3": 18.5, "from_the_nearest_Mo_site_A": 1.19, "Bader_charge_e": -0.76}, "emptiest_Mo_site_before_it_was_emptied": {"height_A": -1.25, "neighbours_A": {"Mo": [2.63, 2.63, 2.7, 2.7, 2.71, 2.75]}, "next_atom_beyond_those_A": 3.08, "Voronoi_volume_A3": 16.6}, "nearest_atom_to_that_site_now_A": 2.34, "F_to_that_A": 2.34, "over_the_lowest_form_eV": {"r²SCAN+rVV10": 0.4}}, {"form": "C", "F": {"height_A": -1.01, "neighbours_A": {"Mo": [2.13, 2.26, 2.37]}, "next_atom_beyond_those_A": 2.69, "Voronoi_volume_A3": 18.0, "from_the_nearest_Mo_site_A": 1.48, "Bader_charge_e": -0.78}, "emptiest_Mo_site_before_it_was_emptied": {"height_A": -1.2, "neighbours_A": {"C": [2.4, 2.54, 2.87, 3.02], "Mo": [2.69, 2.69, 2.7, 2.7, 2.73, 2.74]}, "next_atom_beyond_those_A": 3.09, "Voronoi_volume_A3": 15.1}, "nearest_atom_to_that_site_now_A": 1.69, "F_to_that_A": 1.69, "over_the_lowest_form_eV": {"r²SCAN+rVV10": 0.44}}, {"form": "D", "F": {"height_A": -1.03, "neighbours_A": {"Mo": [2.1, 2.28, 2.3]}, "next_atom_beyond_those_A": 2.78, "Voronoi_volume_A3": 17.8, "from_the_nearest_Mo_site_A": 1.38, "Bader_charge_e": -0.76}, "emptiest_Mo_site_before_it_was_emptied": {"height_A": -1.25, "neighbours_A": {"Mo": [2.63, 2.63, 2.7, 2.7, 2.71, 2.75]}, "next_atom_beyond_those_A": 3.08, "Voronoi_volume_A3": 16.6}, "nearest_atom_to_that_site_now_A": 2.29, "F_to_that_A": 2.29, "over_the_lowest_form_eV": {"r²SCAN+rVV10": 0.48}}, {"form": "E", "F": {"height_A": -0.6, "neighbours_A": {"Mo": [2.1, 2.11]}, "next_atom_beyond_those_A": 2.47, "Voronoi_volume_A3": 16.6, "from_the_nearest_Mo_site_A": 1.14, "Bader_charge_e": -0.76}, "emptiest_Mo_site_before_it_was_emptied": {"height_A": -1.17, "neighbours_A": {"C": [2.35, 2.65, 2.68, 2.93], "Mo": [2.69, 2.69, 2.71, 2.72, 2.74, 2.75, 3.12]}, "next_atom_beyond_those_A": 3.12, "Voronoi_volume_A3": 15.0}, "nearest_atom_to_that_site_now_A": 2.47, "F_to_that_A": 3.33, "over_the_lowest_form_eV": {"r²SCAN+rVV10": 0.95}}], "lowest_form_over_the_lowest_state_of_F_here_eV": {"r²SCAN+rVV10": 0.63, "rev-vdW-DF2": 0.61, "RPBE+D4": 1.45}, "main_hops": [{"hop": 1, "between_forms": ["E", "D"], "atoms_that_move_A": [["Mo", 2.68], ["F", 1.42]], "F_at_the_top": {"height_A": -0.68, "neighbours_A": {"Mo": [2.09, 2.14]}, "next_atom_beyond_those_A": 2.5, "Voronoi_volume_A3": 16.6, "Bader_charge_e": -0.77}, "top_over_its_two_ends_eV": {"r²SCAN+rVV10": [0.92, 1.39]}, "top_over_the_lowest_form_eV": {"r²SCAN+rVV10": 1.87}}, {"hop": 2, "between_forms": ["D", "C"], "atoms_that_move_A": [["Mo", 2.82]], "Mo_at_the_top": {"height_A": -1.42, "neighbours_A": {"F": [2.07], "Mo": [2.42, 2.44, 2.63]}, "next_atom_beyond_those_A": 2.89, "Voronoi_volume_A3": 18.1, "Bader_charge_e": 0.34}, "top_over_its_two_ends_eV": {"r²SCAN+rVV10": [1.43, 1.46]}, "top_over_the_lowest_form_eV": {"r²SCAN+rVV10": 1.91}}, {"hop": 3, "between_forms": ["one that isn't listed", "one that isn't listed"], "atoms_that_move_A": [["Mo", 2.89]], "Mo_at_the_top": {"height_A": -1.47, "neighbours_A": {"F": [2.09], "Mo": [2.44, 2.45, 2.57]}, "next_atom_beyond_those_A": 2.9, "Voronoi_volume_A3": 18.1, "Bader_charge_e": 0.34}, "top_over_the_lowest_form_eV": {"r²SCAN+rVV10": 1.92}}, {"hop": 4, "between_forms": ["B", "C"], "atoms_that_move_A": [["Mo", 2.79]], "Mo_at_the_top": {"height_A": -1.42, "neighbours_A": {"F": [2.11], "Mo": [2.49, 2.53, 2.59]}, "next_atom_beyond_those_A": 3.01, "Voronoi_volume_A3": 18.5, "Bader_charge_e": 0.41}, "top_over_its_two_ends_eV": {"r²SCAN+rVV10": [1.54, 1.5]}, "top_over_the_lowest_form_eV": {"r²SCAN+rVV10": 1.94}}], "lowest_route_along_[-111]": {"hops_in_a_repeat": 20, "repeat_A": {"[-111]": 1.82, "[1-12]": 10.27}, "highest_hop": 4, "migration_barrier_eV": {"r²SCAN+rVV10": 1.94, "rev-vdW-DF2": 1.8, "RPBE+D4": 1.67}}, "lowest_route_along_[1-12]": {"hops_in_a_repeat": 20, "repeat_A": {"[-111]": 1.82, "[1-12]": 10.27}, "highest_hop": 4, "migration_barrier_eV": {"r²SCAN+rVV10": 1.94, "rev-vdW-DF2": 1.8, "RPBE+D4": 1.67}}}, {"defect": "F as an interstitial", "searched": {"PET-MAD": {"starts": 224, "forms": 39, "paths": 92}, "r²SCAN+rVV10": {"forms": 9, "paths": 6, "further_tops_looked_at": 3}}, "forms": [{"form": "A", "F": {"height_A": -0.21, "neighbours_A": {"Mo": [2.05, 2.1, 2.14], "C": [2.25, 2.44, 2.54, 2.56]}, "next_atom_beyond_those_A": 2.84, "Voronoi_volume_A3": 11.8, "Bader_charge_e": -0.76}, "over_the_lowest_form_eV": {"r²SCAN+rVV10": 0.0}}, {"form": "B", "F": {"height_A": -0.24, "neighbours_A": {"Mo": [2.03, 2.08, 2.15], "C": [2.24, 2.42, 2.49]}, "next_atom_beyond_those_A": 2.6, "Voronoi_volume_A3": 11.6, "Bader_charge_e": -0.76}, "over_the_lowest_form_eV": {"r²SCAN+rVV10": 0.13}}, {"form": "C", "F": {"height_A": -0.25, "neighbours_A": {"Mo": [2.03, 2.08, 2.15], "C": [2.25, 2.36, 2.53]}, "next_atom_beyond_those_A": 2.65, "Voronoi_volume_A3": 11.5, "Bader_charge_e": -0.76}, "over_the_lowest_form_eV": {"r²SCAN+rVV10": 0.31}}, {"form": "D", "F": {"height_A": -0.29, "neighbours_A": {"Mo": [2.0, 2.1, 2.11], "C": [2.24, 2.32, 2.51]}, "next_atom_beyond_those_A": 2.7, "Voronoi_volume_A3": 11.3, "Bader_charge_e": -0.76}, "over_the_lowest_form_eV": {"r²SCAN+rVV10": 0.44}}, {"form": "E", "F": {"height_A": -0.27, "neighbours_A": {"Mo": [2.05, 2.09, 2.12], "C": [2.27, 2.39, 2.49]}, "next_atom_beyond_those_A": 2.72, "Voronoi_volume_A3": 11.5, "Bader_charge_e": -0.77}, "over_the_lowest_form_eV": {"r²SCAN+rVV10": 0.45}}, {"form": "F", "F": {"height_A": -0.26, "neighbours_A": {"Mo": [2.03, 2.11, 2.12], "C": [2.29, 2.35, 2.52, 2.58]}, "next_atom_beyond_those_A": 2.78, "Voronoi_volume_A3": 11.5, "Bader_charge_e": -0.77}, "over_the_lowest_form_eV": {"r²SCAN+rVV10": 0.64}}, {"form": "G", "F": {"height_A": -0.28, "neighbours_A": {"Mo": [2.0, 2.12, 2.13], "C": [2.23, 2.37, 2.47]}, "next_atom_beyond_those_A": 2.67, "Voronoi_volume_A3": 11.5, "Bader_charge_e": -0.77}, "over_the_lowest_form_eV": {"r²SCAN+rVV10": 0.92}}], "lowest_form_over_the_lowest_state_of_F_here_eV": {"r²SCAN+rVV10": 0.0, "rev-vdW-DF2": 0.0, "RPBE+D4": 0.0}, "main_hops": [{"hop": 1, "between_forms": ["F", "C"], "atoms_that_move_A": [["F", 1.93]], "F_at_the_top": {"height_A": -0.16, "neighbours_A": {"Mo": [1.98, 2.0], "C": [2.18, 2.35, 2.47]}, "next_atom_beyond_those_A": 2.58, "Voronoi_volume_A3": 12.3, "Bader_charge_e": -0.76}, "top_over_its_two_ends_eV": {"r²SCAN+rVV10": [0.5, 0.83]}, "top_over_the_lowest_form_eV": {"r²SCAN+rVV10": 1.14}}, {"hop": 2, "between_forms": ["B", "D"], "atoms_that_move_A": [["F", 2.6]], "F_at_the_top": {"height_A": -0.16, "neighbours_A": {"Mo": [1.98, 2.0], "C": [2.2, 2.31, 2.38]}, "next_atom_beyond_those_A": 2.63, "Voronoi_volume_A3": 12.0, "Bader_charge_e": -0.75}, "top_over_its_two_ends_eV": {"r²SCAN+rVV10": [1.05, 0.74]}, "top_over_the_lowest_form_eV": {"r²SCAN+rVV10": 1.18}}, {"hop": 3, "between_forms": ["F", "G"], "atoms_that_move_A": [["F", 1.68]], "F_at_the_top": {"height_A": -0.17, "neighbours_A": {"Mo": [1.97, 2.0]}, "next_atom_beyond_those_A": 2.32, "Voronoi_volume_A3": 11.8, "Bader_charge_e": -0.76}, "top_over_its_two_ends_eV": {"r²SCAN+rVV10": [0.6, 0.33]}, "top_over_the_lowest_form_eV": {"r²SCAN+rVV10": 1.25}}, {"hop": 4, "between_forms": ["G", "E"], "atoms_that_move_A": [["F", 1.86]], "F_at_the_top": {"height_A": -0.19, "neighbours_A": {"Mo": [1.98, 2.0]}, "next_atom_beyond_those_A": 2.22, "Voronoi_volume_A3": 12.2, "Bader_charge_e": -0.76}, "top_over_its_two_ends_eV": {"r²SCAN+rVV10": [0.41, 0.88]}, "top_over_the_lowest_form_eV": {"r²SCAN+rVV10": 1.33}}], "lowest_route_along_[-111]": {"hops_in_a_repeat": 6, "repeat_A": {"[-111]": 1.81, "[1-12]": 10.27}, "highest_hop": 4, "migration_barrier_eV": {"r²SCAN+rVV10": 1.33, "rev-vdW-DF2": 1.24, "RPBE+D4": 0.84}}, "lowest_route_along_[1-12]": {"hops_in_a_repeat": 6, "repeat_A": {"[-111]": 1.81, "[1-12]": 10.27}, "highest_hop": 4, "migration_barrier_eV": {"r²SCAN+rVV10": 1.33, "rev-vdW-DF2": 1.24, "RPBE+D4": 0.84}}}], "result": {"in the perfect crystal": {"carried_in_r²SCAN+rVV10_by": "F as an interstitial", "activation_energy_eV": {"r²SCAN+rVV10": 0.52, "rev-vdW-DF2": 0.66, "RPBE+D4": 0.57}}, "along [-111]": {"carried_in_r²SCAN+rVV10_by": "F as an interstitial", "activation_energy_eV": {"r²SCAN+rVV10": 1.33, "rev-vdW-DF2": 1.24, "RPBE+D4": 0.84}}, "along [1-12]": {"carried_in_r²SCAN+rVV10_by": "F as an interstitial", "activation_energy_eV": {"r²SCAN+rVV10": 1.33, "rev-vdW-DF2": 1.24, "RPBE+D4": 0.84}}, "segregation_energy_eV_negative_if_bound": {"r²SCAN+rVV10": -3.95, "rev-vdW-DF2": -3.59, "RPBE+D4": -4.23}, "easiest_top_over_the_lowest_state_in_the_perfect_crystal_eV": {"r²SCAN+rVV10": -2.62, "rev-vdW-DF2": -2.35, "RPBE+D4": -3.39}, "easiest_direction_less_the_perfect_crystal_eV": {"r²SCAN+rVV10": 0.81, "rev-vdW-DF2": 0.58, "RPBE+D4": 0.27}, "agreement": "The methods agree on the sign. In r²SCAN+rVV10, rev-vdW-DF2 and RPBE+D4 the activation energy is higher along the interface. They span 0.54 eV, or 67% of the largest.", "with_the_segregation_energy_counted": {"about": "That difference plus the segregation energy is the change in the activation energy of the flux of F, while it's dilute and in equilibrium with the perfect crystal. A strongly bound one soon fills its sites, and then gains less.", "easiest_direction_less_the_perfect_crystal_eV": {"r²SCAN+rVV10": -3.13, "rev-vdW-DF2": -3.01, "RPBE+D4": -3.96}, "agreement": "The methods agree on the sign. In r²SCAN+rVV10, rev-vdW-DF2 and RPBE+D4 that flux has a lower activation energy along the interface. They span 0.95 eV, or 24% of the largest."}, "log10_rates": {"about": "The common logarithm of (kT/h) exp(−E/kT), per second, with that activation energy as E. The prefactor is assumed, and entropies and correlation are left out, so it may be off by a few powers of ten.", "at_100_C": {"easiest direction": {"r²SCAN+rVV10": -5.1, "rev-vdW-DF2": -3.9, "RPBE+D4": 1.5, "spread": 6.6}, "perfect crystal": {"r²SCAN+rVV10": 5.9, "rev-vdW-DF2": 4.0, "RPBE+D4": 5.2, "spread": 1.9}}, "at_400_C": {"easiest direction": {"r²SCAN+rVV10": 3.2, "rev-vdW-DF2": 3.9, "RPBE+D4": 6.9, "spread": 3.7}, "perfect crystal": {"r²SCAN+rVV10": 9.3, "rev-vdW-DF2": 8.2, "RPBE+D4": 8.9, "spread": 1.1}}}}, "structures": {"of": "F as an interstitial, at the interface, relaxed in r²SCAN+rVV10", "cell_A": [[1.8149, 10.2666, 0.0], [-9.9819, 5.1333, 0.0], [1.5356, -0.8638, 19.158]], "interface_at_z_A": 9.58, "symbols": "Mo Mo Mo Mo Mo Mo Mo Mo Mo Mo Mo Mo Mo Mo Mo Mo C C C C C C C C C C C C C C C C C C C C C C C C C C C C C C C C C C C C C C C C C C C C Mo Mo Mo Mo Mo Mo Mo Mo Mo Mo Mo Mo Mo Mo Mo Mo Mo Mo Mo Mo Mo Mo Mo Mo Mo Mo Mo Mo Mo Mo Mo Mo Mo Mo Mo Mo Mo Mo Mo Mo Mo Mo Mo Mo Mo Mo Mo Mo Mo Mo Mo Mo Mo Mo Mo Mo Mo Mo Mo Mo Mo Mo Mo Mo Mo Mo Mo Mo Mo Mo Mo Mo Mo Mo Mo Mo Mo Mo Mo Mo C C C C C C C C C C C C C C C C C C C C C C C C C C C C C C C C C C C C C C C C C C C C F", "lowest_form_A": [[-5.23, 4.49, 16.46], [-6.16, 7.08, 16.45], [-1.6, 1.9, 16.57], [-2.49, 4.47, 16.54], [-3.43, 7.04, 16.46], [-4.33, 9.64, 16.54], [-5.24, 12.2, 16.53], [-7.96, 4.52, 16.47], [1.08, 1.96, 16.54], [0.21, 4.52, 16.55], [-0.71, 7.07, 16.53], [-1.64, 9.65, 16.5], [-2.53, 12.22, 16.48], [-7.04, 9.61, 16.46], [2.04, 7.05, 16.48], [1.11, 9.61, 16.55], [-6.44, 11.73, 13.68], [-5.47, 10.73, 13.52], [-4.09, 11.02, 13.56], [-3.12, 10.02, 13.72], [-1.77, 10.31, 14.09], [-0.78, 9.33, 14.22], [0.62, 9.62, 14.3], [1.61, 8.63, 14.22], [-5.86, 9.4, 13.68], [-4.89, 8.4, 13.66], [-3.52, 8.69, 13.7], [-2.56, 7.7, 13.98], [-1.18, 7.99, 14.18], [-0.19, 7.0, 14.26], [1.21, 7.29, 14.19], [2.19, 6.3, 14.02], [-7.6, 7.77, 14.23], [-6.64, 6.76, 14.11], [-5.28, 7.09, 13.94], [-4.32, 6.07, 14.05], [-2.96, 6.37, 14.09], [-1.99, 5.36, 14.28], [-0.59, 5.66, 14.36], [0.4, 4.66, 14.29], [1.79, 4.97, 14.17], [-7.2, 9.11, 14.05], [-7.05, 5.42, 14.1], [-6.09, 4.4, 14.0], [-4.73, 4.73, 14.13], [-3.77, 3.72, 14.28], [-2.39, 4.03, 14.28], [-1.4, 3.03, 14.4], [0.0, 3.32, 14.39], [1.0, 2.32, 14.28], [-4.66, 13.35, 13.74], [-3.7, 12.34, 13.77], [-4.17, 2.38, 14.13], [-1.37, 11.65, 14.26], [-1.8, 1.7, 14.33], [-0.8, 0.7, 14.41], [0.6, 0.99, 14.32], [-8.41, 5.11, 14.13], [-6.99, 14.05, 14.03], [-6.04, 13.06, 13.74], [-6.17, 3.21, 18.64], [-7.05, 5.77, 18.64], [-0.72, 10.9, 18.68], [-3.45, 3.2, 18.68], [-4.34, 5.78, 18.63], [-5.23, 8.35, 18.64], [-6.14, 10.92, 18.65], [2.92, 8.35, 18.67], [0.21, 0.64, 18.7], [-0.7, 3.21, 18.72], [-1.61, 5.78, 18.7], [-2.52, 8.33, 18.66], [-3.44, 10.9, 18.66], [2.05, 3.22, 18.67], [1.13, 5.79, 18.67], [0.2, 8.34, 18.68], [-6.78, 13.05, 1.72], [-9.5, 5.34, 1.72], [-3.15, 10.48, 1.73], [-4.06, 13.05, 1.72], [-6.78, 5.36, 1.72], [-7.69, 7.92, 1.72], [-8.59, 10.48, 1.73], [0.48, 7.92, 1.73], [-0.43, 10.48, 1.74], [-3.15, 2.79, 1.74], [-4.06, 5.36, 1.73], [-4.97, 7.92, 1.72], [-5.88, 10.48, 1.72], [-0.42, 2.78, 1.73], [-1.33, 5.35, 1.74], [-2.24, 7.91, 1.73], [-7.69, 11.76, 3.95], [1.39, 9.19, 3.94], [-4.06, 9.19, 3.94], [-4.97, 11.76, 3.94], [-7.68, 4.06, 3.94], [-8.6, 6.62, 3.95], [0.48, 4.06, 3.95], [-0.43, 6.62, 3.96], [-1.33, 9.19, 3.95], [-2.24, 11.76, 3.94], [-4.97, 4.07, 3.94], [-5.88, 6.64, 3.93], [-6.78, 9.19, 3.94], [-1.33, 1.49, 3.95], [-2.24, 4.06, 3.96], [-3.14, 6.62, 3.95], [1.38, 5.32, 6.16], [0.48, 7.89, 6.21], [-4.97, 7.91, 6.14], [-5.88, 10.47, 6.12], [-6.79, 13.03, 6.15], [0.49, 0.18, 6.17], [-0.41, 2.74, 6.2], [-1.35, 5.34, 6.2], [-2.25, 7.89, 6.19], [-3.13, 10.49, 6.14], [-4.04, 13.06, 6.15], [-6.78, 5.34, 6.16], [-7.69, 7.88, 6.16], [-0.41, 10.44, 6.16], [-3.14, 2.79, 6.17], [-4.09, 5.36, 6.14], [0.58, 4.08, 8.36], [-0.4, 6.59, 8.4], [-5.86, 6.62, 8.33], [-6.79, 9.16, 8.31], [-7.66, 11.7, 8.31], [1.37, 9.14, 8.38], [-1.34, 1.33, 8.27], [-2.37, 4.13, 8.24], [-3.15, 6.64, 8.38], [-4.07, 9.23, 8.29], [-4.96, 11.79, 8.28], [-7.69, 4.07, 8.33], [-8.54, 6.57, 8.37], [-1.37, 9.19, 8.36], [-2.23, 11.73, 8.34], [-4.94, 4.05, 8.34], [-7.08, 12.68, 10.54], [-7.48, 11.35, 10.59], [-4.68, 11.97, 10.5], [-5.09, 10.63, 10.4], [-2.29, 11.3, 10.69], [-2.7, 9.95, 10.5], [0.01, 10.59, 11.13], [-0.38, 9.28, 10.81], [-6.5, 10.34, 10.45], [-6.9, 9.01, 10.59], [-4.09, 9.63, 10.51], [-4.49, 8.3, 10.5], [-1.73, 8.94, 10.65], [-2.14, 7.59, 10.72], [0.58, 8.25, 10.78], [0.17, 6.91, 10.8], [-8.28, 8.71, 10.89], [1.32, 2.24, 11.06], [-5.9, 8.01, 10.48], [-6.3, 6.67, 10.61], [-3.51, 7.29, 10.71], [-3.91, 5.96, 10.88], [-1.19, 6.58, 10.94], [-1.58, 5.28, 11.3], [1.13, 5.89, 10.77], [0.73, 4.57, 11.05], [-7.7, 6.38, 10.76], [-8.09, 5.04, 10.75], [-5.3, 5.68, 10.69], [-5.69, 4.34, 10.67], [-2.96, 4.98, 11.23], [-3.36, 3.64, 11.23], [-0.61, 4.29, 11.46], [-1.0, 2.95, 11.62], [-7.1, 4.05, 10.57], [-5.68, 12.97, 10.45], [-4.7, 3.35, 10.81], [-3.29, 12.28, 10.61], [-2.4, 2.64, 11.46], [-0.96, 11.6, 11.13], [-0.02, 1.94, 11.43], [-0.43, 0.61, 11.27], [2.34, 9.89, 10.96], [1.94, 8.57, 10.77], [-1.02, 3.09, 9.37]], "top_of_the_easiest_route_A": [[-5.23, 4.49, 16.46], [-6.16, 7.08, 16.45], [-1.6, 1.9, 16.57], [-2.49, 4.47, 16.54], [-3.43, 7.04, 16.46], [-4.33, 9.64, 16.54], [-5.24, 12.2, 16.53], [-7.96, 4.52, 16.47], [1.08, 1.96, 16.54], [0.21, 4.52, 16.55], [-0.71, 7.07, 16.53], [-1.64, 9.65, 16.5], [-2.53, 12.22, 16.48], [-7.04, 9.61, 16.46], [2.04, 7.05, 16.48], [1.11, 9.61, 16.55], [-6.44, 11.73, 13.68], [-5.47, 10.73, 13.52], [-4.09, 11.02, 13.56], [-3.12, 10.02, 13.72], [-1.77, 10.31, 14.09], [-0.78, 9.33, 14.22], [0.62, 9.62, 14.3], [1.61, 8.63, 14.22], [-5.86, 9.4, 13.68], [-4.89, 8.4, 13.66], [-3.52, 8.69, 13.7], [-2.56, 7.7, 13.98], [-1.18, 7.99, 14.18], [-0.19, 7.0, 14.26], [1.21, 7.29, 14.19], [2.19, 6.3, 14.02], [-7.6, 7.77, 14.23], [-6.64, 6.76, 14.11], [-5.28, 7.09, 13.94], [-4.32, 6.07, 14.05], [-2.96, 6.37, 14.09], [-1.99, 5.36, 14.28], [-0.59, 5.66, 14.36], [0.4, 4.66, 14.29], [1.79, 4.97, 14.17], [-7.2, 9.11, 14.05], [-7.05, 5.42, 14.1], [-6.09, 4.4, 14.0], [-4.73, 4.73, 14.13], [-3.77, 3.72, 14.28], [-2.39, 4.03, 14.28], [-1.4, 3.03, 14.4], [0.0, 3.32, 14.39], [1.0, 2.32, 14.28], [-4.66, 13.35, 13.74], [-3.7, 12.34, 13.77], [-4.17, 2.38, 14.13], [-1.37, 11.65, 14.26], [-1.8, 1.7, 14.33], [-0.8, 0.7, 14.41], [0.6, 0.99, 14.32], [-8.41, 5.11, 14.13], [-6.99, 14.05, 14.03], [-6.04, 13.06, 13.74], [-6.15, 3.21, 18.64], [-7.04, 5.77, 18.62], [-0.71, 10.9, 18.68], [-3.44, 3.2, 18.67], [-4.32, 5.78, 18.63], [-5.21, 8.35, 18.63], [-6.13, 10.92, 18.64], [2.94, 8.35, 18.66], [0.22, 0.64, 18.7], [-0.69, 3.21, 18.71], [-1.6, 5.78, 18.69], [-2.5, 8.33, 18.66], [-3.42, 10.9, 18.65], [2.06, 3.22, 18.66], [1.15, 5.78, 18.66], [0.22, 8.34, 18.67], [-6.75, 13.05, 1.7], [-9.47, 5.34, 1.71], [-3.12, 10.48, 1.72], [-4.03, 13.05, 1.72], [-6.76, 5.36, 1.7], [-7.66, 7.91, 1.7], [-8.56, 10.48, 1.71], [0.52, 7.92, 1.71], [-0.4, 10.48, 1.72], [-3.12, 2.78, 1.72], [-4.04, 5.36, 1.72], [-4.94, 7.92, 1.7], [-5.84, 10.48, 1.7], [-0.39, 2.78, 1.71], [-1.3, 5.35, 1.72], [-2.21, 7.91, 1.72], [-7.64, 11.77, 3.92], [1.43, 9.2, 3.92], [-4.02, 9.19, 3.93], [-4.93, 11.76, 3.93], [-7.64, 4.06, 3.92], [-8.55, 6.63, 3.92], [0.53, 4.06, 3.92], [-0.38, 6.63, 3.93], [-1.29, 9.19, 3.93], [-2.19, 11.76, 3.93], [-4.92, 4.06, 3.92], [-5.84, 6.63, 3.92], [-6.74, 9.19, 3.91], [-1.29, 1.49, 3.93], [-2.2, 4.06, 3.93], [-3.11, 6.62, 3.92], [1.48, 5.29, 6.09], [0.57, 7.9, 6.13], [-4.95, 7.93, 6.11], [-5.82, 10.48, 6.13], [-6.72, 13.03, 6.13], [0.53, 0.19, 6.14], [-0.36, 2.76, 6.15], [-1.27, 5.32, 6.14], [-2.21, 7.92, 6.16], [-3.1, 10.47, 6.13], [-3.98, 13.06, 6.13], [-6.73, 5.34, 6.13], [-7.64, 7.89, 6.14], [-0.37, 10.47, 6.17], [-3.08, 2.77, 6.15], [-4.03, 5.35, 6.11], [0.56, 4.07, 8.35], [-0.15, 6.56, 8.14], [-5.8, 6.62, 8.32], [-6.72, 9.2, 8.31], [-7.63, 11.78, 8.36], [1.45, 9.22, 8.33], [-1.25, 1.47, 8.3], [-2.2, 3.97, 8.23], [-3.26, 6.62, 8.18], [-4.01, 9.2, 8.35], [-4.87, 11.79, 8.27], [-7.61, 4.09, 8.28], [-8.56, 6.67, 8.31], [-1.3, 9.2, 8.29], [-2.18, 11.69, 8.31], [-4.88, 4.04, 8.31], [-7.09, 12.67, 10.61], [-7.49, 11.35, 10.7], [-4.68, 11.96, 10.48], [-5.08, 10.62, 10.42], [-2.31, 11.27, 10.65], [-2.7, 9.91, 10.67], [0.0, 10.57, 11.06], [-0.4, 9.24, 11.13], [-6.5, 10.34, 10.48], [-6.88, 9.01, 10.57], [-4.09, 9.62, 10.62], [-4.48, 8.29, 10.71], [-1.76, 8.93, 11.08], [-2.18, 7.63, 11.39], [0.58, 8.23, 11.18], [0.18, 6.91, 11.34], [-8.28, 8.72, 10.67], [1.31, 2.24, 10.72], [-5.87, 8.01, 10.54], [-6.28, 6.67, 10.59], [-3.53, 7.31, 11.12], [-3.93, 5.98, 11.08], [-1.19, 6.62, 11.55], [-1.59, 5.28, 11.47], [1.14, 5.92, 11.02], [0.74, 4.58, 10.99], [-7.68, 6.38, 10.56], [-8.1, 5.03, 10.55], [-5.28, 5.68, 10.7], [-5.69, 4.34, 10.59], [-2.96, 4.98, 11.26], [-3.34, 3.66, 11.0], [-0.62, 4.28, 11.26], [-1.01, 2.94, 11.2], [-7.09, 4.04, 10.51], [-5.69, 12.96, 10.42], [-4.7, 3.35, 10.66], [-3.28, 12.27, 10.5], [-2.38, 2.65, 11.1], [-0.96, 11.59, 10.93], [-0.04, 1.94, 11.01], [-0.45, 0.61, 10.99], [2.32, 9.86, 10.77], [1.92, 8.54, 10.85], [-1.68, 6.66, 9.39]]}, "notes_on_the_results": {"doubts": ["For F on a site, at the interface: in RPBE+D4, the program warns that its dispersion energy in the cell without the defect may not compare with other structures'.", "For F on a site, at the interface: in RPBE+D4, the program warns that its dispersion energy at its lowest form may not compare with other structures'.", "For F in place of Mo, with one Mo vacancy, at the interface: in RPBE+D4, the program warns that its dispersion energy in the cell without the defect may not compare with other structures'.", "For F in place of Mo, with one Mo vacancy, at the interface: in RPBE+D4, the program warns that its dispersion energy at its lowest form may not compare with other structures'.", "For F in place of Mo, with one Mo vacancy, at the interface: in RPBE+D4, the program warns that its dispersion energy at its highest point along [-111] may not compare with other structures'.", "For F in place of Mo, with one Mo vacancy, at the interface: in RPBE+D4, the program warns that its dispersion energy at its highest point along [1-12] may not compare with other structures'.", "For F as an interstitial, at the interface: in RPBE+D4, the program warns that its dispersion energy in the cell without the defect may not compare with other structures'.", "For F as an interstitial, at the interface: in RPBE+D4, the program warns that its dispersion energy at its lowest form may not compare with other structures'.", "For F as an interstitial, at the interface: in RPBE+D4, the program warns that its dispersion energy at its highest point along [-111] may not compare with other structures'.", "For F as an interstitial, at the interface: in RPBE+D4, the program warns that its dispersion energy at its highest point along [1-12] may not compare with other structures'."]}, "run_times": ["r²SCAN+rVV10 stresses of the perfect crystal, for its lattice, in the DFT code (1 atoms): 11 s on 16 vCPUs (AMD EPYC).", "search for forms and paths on the learned potential PET-MAD, 23 runs (127 to 185 atoms): 1 to 3,563 s each on 8 vCPUs (AMD EPYC 9755).", "search for forms and paths on the learned potential PET-MAD, 2 runs (183 to 185 atoms): 3,329 to 6,579 s each on 16 vCPUs (AMD EPYC 9755, Intel Xeon 6975P-C).", "force constants on the learned potential PET-MAD, from which DFT's optimiser starts, 16 runs (183 to 185 atoms): 92 to 586 s each on 8 vCPUs (AMD EPYC 9755).", "r²SCAN+rVV10 relaxations of forms, paths and saddles in the DFT code, 24 runs (183 to 185 atoms): 17 to 387 s each on one H100.", "r²SCAN+rVV10 single point, with a search for lower electronic states, in the DFT code, 28 runs (128 to 185 atoms): 38 to 75 s each on one H100.", "rev-vdW-DF2 stresses of the perfect crystal, for its lattice, in the DFT code (1 atoms): 12 s on 16 vCPUs (AMD EPYC).", "rev-vdW-DF2 single point, with a search for lower electronic states, in the DFT code, 12 runs (128 to 185 atoms): 17 to 46 s each on one H100.", "RPBE+D4 stresses of the perfect crystal, for its lattice, in the DFT code (1 atoms): 9 s on 16 vCPUs (AMD EPYC).", "RPBE+D4 single point, with a search for lower electronic states, in the DFT code, 12 runs (128 to 185 atoms): 25 to 31 s each on one H100.", "r²SCAN+rVV10 relaxations of forms, paths and saddles in the DFT code, 5 runs (128 to 129 atoms): 366 to 1,581 s each on 16 vCPUs (AMD EPYC 9755, Intel Xeon 6975P-C)."]}